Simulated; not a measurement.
{"formula": "CsSnSe3", "space_group": "P-1", "property": "point defect", "of": {"defect": "I on Se's site", "site": ["Se", "2i", 0.3358, 0.2091, 0.9476]}, "method": {"name": "r²SCAN+rVV10 supercell at one k-point, searched from several starting structures in PBEsol, corrected for its size, and set against HSE06's band edges", "program": "VASP 6.6.1, with our DFT code for the band edges and the permittivity, and pydefect 0.10.1 for the correction"}, "notes": ["Charges from +1 to −1 were calculated, in a supercell of 50 atoms whose images lie 12.0 Å apart. There, at one mean-value k-point, away from Γ, VASP relaxed 14 defect structures with PBEsol, and then, with r²SCAN+rVV10, the best at each charge that the defect held. A relaxation stops, often at its first step in the second functional, once it is predicted to gain under 4 meV more in the first or 8 meV in the second, and that gain is counted. One that runs out of steps may have up to 50 meV left. The size correction (after Kumagai and Oba) uses a static permittivity of 6.0 to 12.9 by axis. Of three sites it is on the one that is lowest at a charge of +1, by 0.18 and 0.20 eV in PBEsol. Its other charges were started only there, and on another site its levels may differ.", "Only the nearest neighbours are listed, so longer bonds may be left out.", "The remaining notes are on the crystal's structure and ground state.", "The gap in r²SCAN+rVV10 is typically 20 to 30% too narrow, by our tests."], "caution": "Some of these results are doubtful; see the notes after them.", "values": {"host_band_gap_eV": 1.89, "stable_charges": null, "transition_levels": [{"charges": "+1/0", "above_valence_band_eV": null, "below_conduction_band_eV": null}, {"charges": "0/-1", "above_valence_band_eV": null, "below_conduction_band_eV": null}], "formation_energy_with_fermi_level_at_valence_band_top_eV": {"+1": -0.06, "0": null, "-1": 2.98}, "formation_energy_with_fermi_level_in_mid_gap_eV": null, "growth_for_these_energies": {"favours_the_defect": "most", "chemical_potentials_from_elements_at_0_K_eV": {"I": -1.06, "Se": -0.15}, "in_equilibrium_with": ["I₂ gas at 1000 K and 1 bar", "solid Cs₂Sn₂Se₅ (structure by analogy)"]}, "unpaired_electrons": {"+1": 0, "0": 1, "-1": 0}}, "structure": {"cell": {"a": 7.13, "b": 7.112, "c": 8.08, "alpha": 93.55, "beta": 115.83, "gamma": 109.27}, "sites": [["Cs", "2i", 0.231, 0.1892, 0.3693], ["Sn", "2i", 0.2236, 0.5143, 0.9271], ["Se", "2i", 0.1851, 0.6228, 0.6148], ["Se", "2i", 0.228, 0.6986, 0.2115], ["Se", "2i", 0.3358, 0.2091, 0.9476]], "relaxed_in": "r²SCAN+rVV10", "starting_structure": "a calculated one from the Materials Project"}, "ground_state": {"method": "r²SCAN+rVV10", "program": "our DFT code", "energy_above_hull_meV_per_atom": 0, "magnetic_order": "none"}, "notes_on_the_results": {"notes": ["Aligned by the mean electrostatic potential, HSE06's valence-band top lies 0.33 eV below r²SCAN+rVV10's, and its conduction-band bottom 0.23 eV above r²SCAN+rVV10's, whose gap is 1.33 eV with the supercell's settings. These values leave out spin–orbit coupling, which hardly changes the ground state's gap. Unless it is said below, a deep level stays put while those edges move, so its depth changes by that edge's shift.", "The charges' crossing (+1/−1) lies 1.52 eV above the valence-band top.", "At a charge of +1, it has 2 Sn at 2.84 to 3.40 Å, where Se had 2 Sn at 2.54 to 2.77 Å, and lies 0.3 Å off the site. At a charge of −1, it has 2 Sn at 3.29 Å, 5 Se at 3.30 to 3.98 Å and 2 Cs at 3.66 to 3.82 Å, where Se had 2 Sn at 2.54 to 2.77 Å, 2 Se at 3.44 to 3.74 Å and 2 Cs at 3.67 to 3.79 Å, and lies 0.8 Å off the site. At a charge of 0 the defect has the localised electron. 27% of its orbital is on one Sn, with 37% in all on four Se and 11% on one I nearby. The Sn's 4 bonds to Se, of 2.53 to 2.77 Å, lengthen by 0.09 Å, and its bond to I, of 2.84 Å, lengthens by 0.17 Å.", "The following capture's numbers are only for information, and aren't settled, since the energy of one of its two charges isn't. At a charge of 0 the defect can capture a hole from the valence-band top, which frees 1.37 eV. The atoms then move, by 4.6 amu^½ Å in mass-weighted distance, and give 0.39 eV to phonons, so the emission peaks at 0.98 eV. Of that relaxation, 0.11 eV is the correction for the cell's size, mostly for the ions' polarisation beyond it. The motion and its forces are only those within the cell. By the forces that set off that motion, the phonons' mean energy is 17 meV, and so the Huang–Rhys factor is 24. That makes the band 0.19 eV wide at half its height in the cold, and 0.34 eV at 300 K. The two states' parabolas cross 0.60 eV up, which is the classical barrier to capture without light. Any error in HSE06's gap passes into these energies.", "At a charge of −1 the extra electrons spread widely from each of the search's usual starting structures that settled in PBEsol, whose conduction band lies too low. So four distorted starting structures were relaxed again at a k-point where that band lies 0.27 eV higher. The lowest structure that kept those electrons localised was relaxed in r²SCAN+rVV10 at the usual k-point, and kept them there too.", "At a charge of 0 the electron is loosely trapped. In our tests such ones came out up to 1.1 eV deeper than in HSE06, so that charge's energy and levels aren't settled. That charge may be the lowest in mid-gap, so the energy there isn't settled.", "These numbers aren't settled, and are only for information. The charges that came out stable are +1, 0 and −1. With the Fermi level at the valence-band top, the formation energy came out at 1.31 eV at a charge of 0. A localised carrier's energy is from an orbital of the distorted cell without it, and moves with its band edge from r²SCAN to HSE06. Counted from the valence-band top, the runs put the level (+1/0) at 1.37 eV and the level (0/−1) at 1.67 eV. In mid-gap the formation energy came out at 0.88 eV.", "I₂ is taken as no richer than at 1000 K and 1 bar, and all else is at 0 K. With the Fermi level less than 0.06 eV above the valence-band top its energy is below zero, so it would form until it had pushed the Fermi level back."], "on_the_method": {"known_error": "Twenty donors' levels were 0.15 eV from measured ones on average, but the seven deeper than 0.1 eV were 0.4 off and the worst 1.4; formation energies were 0.5 eV off for Schottky and Frenkel pairs, nearly all in halides, and a like calculation of neutral oxygen vacancies was 0.8 eV off."}}, "run_times": {"this_property": ["Our DFT code, r²SCAN single point, 2 runs (10 atoms): 12 s (36 k-points) and 38 s (144 k-points) on 4 vCPUs (Intel Xeon 6975P-C).", "Our DFT code, r²SCAN single point with band energies, 4 runs (10 atoms): from 12 s (36 k-points, bands at 15 k-points) to 54 s (36 k-points, bands at 146 k-points) on 4 vCPUs (Intel Xeon), summing to 2.1 min.", "Our DFT code, HSE06 single point with band energies (10 atoms, 48 k-points, bands at 1 k-point): 1.9 min on 32 vCPUs (AMD EPYC).", "Our DFT code, r²SCAN DFPT Γ-point phonons, permittivity and Born charges with their ground state (10 atoms, 48 k-points, further k-points of its own for the field's response): 4.0 min on 4 vCPUs (AMD EPYC 9R45).", "pydefect, finite-size charge corrections, 25 runs: 2 to 3 s each on 4 vCPUs (AMD EPYC), summing to 66 s.", "Its runs, timed or not, include those on the perfect crystal, and any on an element, but not those behind its hull of competing phases."]}}